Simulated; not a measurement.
{"formula": "C16H12N2OS", "space_group": "P-1", "property": "spin–orbit splittings at the band edges", "method": {"name": "r²SCAN with spin–orbit coupling", "program": "dft", "known_error": "In our tests on 11 semiconductors with no atom heavier than tellurium, r²SCAN's split-off energies were typically 5% under the measured ones (in Carrier and Wei, arXiv:cond-mat/0403409), while its gaps are usually too narrow, and its spin splittings have had only one test against measurement (Sakano et al., arXiv:1205.3005)."}, "notes": ["The bands, and so the gap, were made self-consistent with spin–orbit coupling, with no atom moved.", "The crystal has an inversion, which with time reversal keeps every level twofold, so no band's spins are split.", "Coordinates of k are in the reciprocal axes of the conventional cell.", "The remaining notes are on the crystal's structure and ground state.", "In a crystal of molecules, the gap in r²SCAN+rVV10 was typically 35 to 45% narrower than by G₀W₀ in our tests."], "values": {"r²SCAN_gap_without_the_coupling_eV": 2.9, "r²SCAN_gap_with_the_coupling_eV": 2.89, "valence_top_at": "zone-boundary point k = (0.5, −0.5, 0)", "conduction_bottom_at": "near k = (0.13, −0.08, 0.1)", "valence_spin_splitting_meV": 0, "valence_spin_splitting_coefficient_α_eV_Å": 0, "conduction_spin_splitting_meV": 0, "conduction_spin_splitting_coefficient_α_eV_Å": 0}, "structure": {"cell": {"a": 7.021, "b": 9.158, "c": 10.39, "alpha": 76.19, "beta": 80.57, "gamma": 88.24}, "sites": [["C", "2i", -0.0063, 0.1036, 0.3387], ["C", "2i", 0.0534, 0.3958, 0.1835], ["C", "2i", 0.0941, 0.2897, 0.6536], ["C", "2i", 0.1291, 0.6498, 0.7456], ["C", "2i", 0.1589, 0.7964, 0.6684], ["C", "2i", 0.1775, 0.3419, 0.5201], ["C", "2i", 0.1777, 0.1515, 0.2706], ["C", "2i", 0.2087, 0.2976, 0.192], ["C", "2i", 0.2138, 0.243, 0.7492], ["C", "2i", 0.2378, 0.8556, -0.0026], ["C", "2i", 0.2437, 0.953, 0.0824], ["C", "2i", 0.3357, 0.7227, 0.0139], ["C", "2i", 0.3777, 0.3462, 0.4878], ["C", "2i", 0.3552, 0.9159, 0.1826], ["C", "2i", 0.4117, 0.2533, 0.7054], ["C", "2i", 0.4522, 0.6802, 0.1166], ["H", "2i", 0.0282, 1.0108, 0.602], ["H", "2i", 0.0617, 0.7141, 0.3176], ["H", "2i", 0.0763, 0.5096, 0.1223], ["H", "2i", 0.0893, 0.3793, 0.4424], ["H", "2i", 0.1546, 0.8868, 0.9156], ["H", "2i", 0.1645, 0.0569, 0.0706], ["H", "2i", 0.1568, 0.2032, 0.8548], ["H", "2i", 0.2471, 0.5708, 0.7519], ["H", "2i", 0.3, 0.8325, 0.612], ["H", "2i", 0.3312, 0.6452, 0.9505], ["H", "2i", 0.3514, 0.3357, 0.14], ["H", "2i", 0.4471, 0.3882, 0.3844], ["O", "2i", 0.456, 0.4374, 0.8585], ["N", "2i", 0.4608, 0.7865, 0.196], ["N", "2i", 0.4948, 0.3038, 0.5792], ["S", "2i", 0.3735, 0.0263, 0.297]], "relaxed_in": "r²SCAN+rVV10", "starting_structure": "a measured one from the Crystallography Open Database"}, "ground_state": {"method": "r²SCAN+rVV10", "program": "dft", "energy_above_hull_meV_per_atom": 235, "magnetic_order": "none"}, "notes_on_the_results": {"notes": ["Without the coupling, neither edge is a threefold level that lies clear of the other bands, so no split-off energy is given.", "The remaining notes are on the crystal's structure and ground state.", "Its volume ends 5% smaller than in the measured structure from which it began. The calculation leaves out thermal and zero-point expansion."]}, "run_times": {"this_property": ["r²SCAN single point, 2 runs (64 atoms): 7 s (18 k-points) and 15 s (72 k-points) on 16 vCPUs (AMD EPYC).", "r²SCAN single point with band energies, 3 runs (64 atoms, 18 k-points): from 12 s (bands at 38 k-points) to 27 s (bands at 81 k-points) on 16 vCPUs, summing to 57 s.", "r²SCAN+SOC single point with band energies (64 atoms, 18 k-points, with a search for the band edges over many further k-points): 42 s on 16 vCPUs (Intel Xeon).", "Together these used 32 vCPU-minutes."]}}